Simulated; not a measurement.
{"formula": "Y2O2S", "space_group": "P-3m1", "property": "surface energy and band edges", "of": {"face": "(1 0 -1 0)", "termination": "half a plane of S, with YO at 1.09 Å beneath it as cut"}, "method": {"name": "r²SCAN on a slab, with HSE06 for the band edges that are marked so", "program": "dft", "known_error": "In our tests on ten faces, ionisation energies were on average 0.4 eV off in HSE06 and 0.8 in r²SCAN, and up to 1.1 and 1.7 too low (MgO), and seven faces' affinities 0.3 and 0.4 eV off on average, and up to 0.9 and 1.2; the surface energy is untested."}, "notes": ["The band edges are the crystal's own, and leave out the face's states in the gap.", "The cut leaves half of one plane on each side, and a face that ends in a whole plane can have very different values.", "The cut breaks 12.0 Y–S (2.88 Å) and 8.0 Y–O (2.26 Å) bonds per nm², for the two new faces together.", "The slab is bare and stoichiometric. A learned potential (PET-OMat) chose its cut and starting positions, from which r²SCAN relaxed it, with its middle held. A reconstruction may have been missed.", "The remaining notes are on the crystal's structure and ground state.", "The gap in r²SCAN is typically 20 to 30% too narrow, by our tests."], "values": {"surface_energy_J_per_m2": 1.3, "ionisation_energy_eV": 6.24, "electron_affinity_eV": 2.83, "ionisation_energy_hse06_eV": 6.64, "electron_affinity_hse06_eV": 2.5, "gap_at_face_eV": 3.13, "filled_surface_states_above_valence_top_eV": 0.28, "tensile_surface_stress_averaged_over_directions_N_per_m": 0.0, "outer_atoms_move_out_from_slab_middle_A": {"S": 0.06}}, "structure": {"cell": {"a": 3.792, "c": 6.6}, "sites": [["Y", "2d", "1/3", "2/3", 0.2831], ["O", "2d", "1/3", "2/3", 0.6292], ["S", "1a", 0, 0, 0]], "relaxed_in": "r²SCAN", "starting_structure": "a calculated one from the Materials Project", "slab": {"atoms": 70, "thickness_A": 23.0, "surface_cell": {"a": 7.58, "b": 7.61, "gamma": 60.1}}}, "ground_state": {"method": "r²SCAN", "program": "dft", "energy_above_hull_meV_per_atom": 0, "magnetic_order": "none"}, "run_times": {"this_property": ["The learned potential PET-OMat, first guess at the structure, which DFT may not use (5 atoms): 9 s on 4 vCPUs (AMD EPYC).", "The learned potential PET-OMat, screening and relaxations of candidate slabs, 3 runs (at most 128 atoms): from 39 s (1 face) to 2.1 min (12 faces) on 16 vCPUs (AMD EPYC), summing to 4.0 min.", "r²SCAN relaxation in a fixed cell (25 atoms, 15 k-points, cell with vacuum, 4 steps): 14 s on 16 vCPUs (AMD EPYC).", "r²SCAN single point, 3 runs: from 3 s (5 atoms, 162 k-points) to 16 s (25 atoms, 18 k-points, cell with vacuum) on 4 vCPUs, summing to 22 s.", "r²SCAN relaxation in a fixed cell, 3 runs (cell with vacuum): from 15 s (35 atoms, 15 k-points, 4 steps) to 32 s (70 atoms, 9 k-points, 4 steps) on 16 vCPUs (AMD EPYC), summing to 71 s.", "r²SCAN relaxation in a fixed cell, 2 runs (25 k-points, cell with vacuum): 7 s (10 atoms, 4 steps) and 7 s (15 atoms, 2 steps) on 4 vCPUs (AMD EPYC).", "r²SCAN single point, 4 runs (cell with vacuum): from 14 s (50 atoms, 4 k-points) to 21 s (70 atoms, 9 k-points) on 16 vCPUs (AMD EPYC), summing to 70 s.", "r²SCAN single point, 5 runs: from 4 s (10 atoms, 16 k-points, cell with vacuum) to 15 s (25 atoms, 8 k-points, cell with vacuum) on 4 vCPUs (AMD EPYC), summing to 42 s.", "r²SCAN single point with band energies, 2 runs (cell with vacuum): 28 s (35 atoms, 18 k-points, bands at 32 k-points) and 55 s (70 atoms, 9 k-points, bands at 20 k-points) on 16 vCPUs (AMD EPYC).", "r²SCAN single point with band energies, 3 runs: from 4 s (5 atoms, 75 k-points, bands at 1 k-point) to 10 s (15 atoms, 36 k-points, bands at 16 k-points, cell with vacuum) on 4 vCPUs (AMD EPYC), summing to 18 s.", "HSE06 single point with band energies (5 atoms, 75 k-points, bands at 3 k-points): 8 s on 16 vCPUs (Intel Xeon).", "HSE06 single point, 3 runs (cell with vacuum): from 7 s (10 atoms, 16 k-points) to 46 s (50 atoms, 4 k-points) on 16 vCPUs (AMD EPYC), summing to 82 s.", "Together these used 2.6 vCPU-hours.", "These runs were for 3 cuts of its faces together."]}}